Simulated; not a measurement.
{"formula": "La3Cu2Ga", "space_group": "Cmmm", "property": "Bader charges", "method": {"name": "r²SCAN, with Bader's analysis of the density", "program": "our DFT code", "known_error": "In our tests on over 100 crystals, our DFT code's and VASP's mean charges of an element differed by 0.01 e in the median, and by about 0.3 e at most, in perchlorates, where our DFT code's match a calculation with all the electrons."}, "notes": ["A Bader charge is not an oxidation state: in a salt it's usually smaller, and in an alloy it also counts how the atoms share the space.", "Our own script averages the atoms' charges, and gives any maximum of the density on a bond between two like atoms of a non-metal or metalloid to those atoms.", "Electrons between the atoms, as in an electride, count as an atom's unless the density has a maximum there."], "structure": {"cell": {"a": 5.226, "b": 15.581, "c": 3.702}, "sites": [["La", "2a", 0, 0, 0], ["La", "4i", 0, 0.3287, 0], ["Cu", "4j", 0, 0.1598, 0.5], ["Ga", "2c", 0.5, 0, 0.5]], "relaxed_in": "r²SCAN", "starting_structure": "a calculated one from the Alexandria database"}, "values": {"mean_charges_e": {"La": 1.19, "Cu": -1.18, "Ga": -1.22}, "mean_basin_volumes_Å3": {"La": 24.4, "Cu": 24.9, "Ga": 27.7}}, "ground_state": {"method": "r²SCAN", "program": "our DFT code", "energy_above_hull_meV_per_atom": 77, "magnetic_order": "none"}, "run_times": {"this_property": ["Our DFT code, r²SCAN single point with Bader charges (6 atoms, 560 k-points): 30 s on 4 vCPUs (AMD EPYC)."]}}